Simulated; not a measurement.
{"formula": "Cu2MnGeS4", "space_group": "Pmn2_1", "property": "relaxed structure and formation energy", "method": {"name": "r²SCAN", "program": "dft", "known_error": "On compounds other than oxides and halides in our tests, it missed measured formation enthalpies by 0.06 eV per atom and volumes by 1.6% on average."}, "notes": ["A learned potential took the relaxation's first steps, and DFT finished it. No distortion of lower symmetry was looked for, except any that an order of spins or orbitals brings, so the crystal may be unstable against one.", "The hull is built from a list of measured and predicted phases of these elements, in the same method. Most of those were relaxed by a learned potential and then loosely by DFT, which in a few left the potential's cell as it was.", "In our tests the cohesive energies of 22 transition metals missed by 0.4 eV per atom on average, and a compound carries its elements' errors in proportion.", "A label such as S1 counts that element's sites, in the structure's order.", "Its gap is called direct or indirect in the zone of the magnetic cell, which is twice as large as the crystal's primitive cell and folds its bands.", "r²SCAN can choose the wrong magnetic order, or give one to a crystal that really has none."], "caution": "Some of these results are doubtful; see the notes after them.", "values": {"formation_energy_eV_per_atom": -0.595, "energy_above_hull_meV_per_atom": 0, "cohesive_energy_eV_per_atom": 3.93, "band_gap_eV": 1.14, "gap_is_direct": true, "least_direct_gap_eV": 1.14, "density_g_per_cm3": 4.18, "volume_Å3_per_atom": 19.02, "magnetic_order": "antiferromagnetic", "kind_of_order_is_decided_in_this_method": true, "net_moment_μB_per_formula_unit": 0.0, "dimensions_of_bonding": 3, "is_polar": true, "nearest_neighbours_Å": {"Ge–S": 2.24, "Cu–S": 2.28, "Mn–S": 2.4}, "neighbours": {"Cu": "4 S at 2.28 to 2.31 Å [CuS₄ tetrahedron, angles 105 to 112°]", "Mn": "4 S (1 at 2.40, 1 at 2.41 and 2 at 2.43 Å) [MnS₄ tetrahedron]", "Ge": "4 S (1 at 2.24 and 3 at 2.25 Å) [GeS₄ tetrahedron]", "S1": "1 Ge at 2.24 Å, 2 Cu at 2.30 Å and 1 Mn at 2.41 Å", "S2": "1 Ge at 2.25 Å, 2 Cu at 2.29 Å and 1 Mn at 2.40 Å", "S3": "1 Ge at 2.25 Å, 2 Cu at 2.28 and 2.31 Å and 1 Mn at 2.43 Å"}, "shortest_distances_of_other_pairs_Å": {"Cu–Mn": 3.67, "Cu–Ge": 3.74, "Cu–Cu": 3.78, "Mn–Ge": 3.78}, "lowest_mixture_of_other_formulas": [{"formula": "Cu5Ge2S7", "space_group": "C2", "share_of_atoms": 0.7, "formation_energy_eV_per_atom": -0.427, "structure_is_by_analogy": true}, {"formula": "MnS", "space_group": "F-43m", "share_of_atoms": 0.2, "formation_energy_eV_per_atom": -1.12, "structure_is_from": "the Materials Project"}, {"formula": "Mn2GeS4", "space_group": "Pnma", "share_of_atoms": 0.087, "formation_energy_eV_per_atom": -0.813}, {"formula": "Ge", "share_of_atoms": 0.013}], "energy_above_that_mixture_meV_per_atom": 0}, "measured": ["The measured optical gap is 2.21 eV, from a fit that takes the gap as direct, at an unstated temperature, by diffuse reflectance, on a powder, taken here to be of the form with space group Pmn2_1 (Glenn et al., Dalton Transactions, 2021).", "The measured magnetic order of its Mn atoms is antiferromagnetic, at low temperature (quoted by Messegee et al., “Multifunctional Cu2TSiS4 (T = Mn and Fe): Polar Semiconducting Antiferromagnets with Nonlinear Optical Property”).", "The measured Néel temperature of its Mn atoms is 8.3 K (quoted by Messegee et al., “Multifunctional Cu2TSiS4 (T = Mn and Fe): Polar Semiconducting Antiferromagnets with Nonlinear Optical Property”).", "A real order can be non-collinear, or repeat over a longer distance than any of the few arrangements that are calculated.", "Measured: band gap 1.9 eV.", "Measured: density 4.0999 g/cm³ (orthorhombic, X-ray density).", "Measured: density 4.087 g/cm³ (orthorhombic, X-ray density)."], "structure": {"cell": {"a": 7.569, "b": 6.467, "c": 6.216}, "sites": [["Cu", "4b", 0.2496, 0.1734, 0], ["Mn", "2a", 0, 0.3399, 0.494], ["Ge", "2a", 0, 0.6731, 0.9935], ["S", "2a", 0, 0.343, 0.8823], ["S", "2a", 0, 0.6866, 0.3552], ["S", "4b", 0.2385, 0.8402, 0.8669]], "relaxed_in": "r²SCAN", "before_relaxation": {"source": "a calculated one from the Materials Project", "space_group": "Pmn2_1", "cell": {"a": 7.593, "b": 6.504, "c": 6.24}, "sites": [["Cu", "4b", 0.2488, 0.1752, 0], ["Mn", "2a", 0, 0.3409, 0.4928], ["Ge", "2a", 0, 0.6735, 0.9924], ["S", "2a", 0, 0.3427, 0.8773], ["S", "2a", 0, 0.6839, 0.3573], ["S", "4b", 0.2418, 0.841, 0.8677]]}}, "notes_on_the_results": {"notes": ["The formation energy is relative to fcc Cu, antiferromagnetic δ-Mn (lower in r²SCAN than its usual form), diamond Ge and orthorhombic S₈.", "The MnS in the mixture lies 45 meV per atom below its usual form, which is in space group Fm-3m (COD 9008675).", "Another structure of this formula, one from Alexandria in space group I-42m, lies 1 meV per atom below the crystal, which counts as a tie, and has nearly the same volume.", "The relaxed crystal is itself among the listed phases, one from the Materials Project, and the Materials Project or the COD lists a sample in its space group.", "Without a U, the gap in r²SCAN of a compound with moments on an open d shell can be several times too narrow."]}, "run_times": {"relaxation_and_ground_state": ["r²SCAN single point, 4 runs (16 atoms, spin-polarised): from 62 s (36 k-points) to 70 s (64 k-points, light settings) on 4 vCPUs (AMD EPYC), summing to 4.5 min.", "r²SCAN single point, 11 runs (spin-polarised): from 14 s (16 atoms, 72 k-points, light settings) to 2.2 min (32 atoms, 80 k-points) on 16 vCPUs, summing to 9.7 min.", "r²SCAN relaxation (16 atoms, 72 k-points, spin-polarised, 5 steps): 77 s on 16 vCPUs (AMD EPYC).", "r²SCAN single point with band energies, 2 runs (32 atoms, 80 k-points, spin-polarised): 67 s (bands at 11 k-points) and 3.4 min (bands at 75 k-points) on 16 vCPUs (AMD EPYC).", "Together these used 4.4 vCPU-hours."]}}